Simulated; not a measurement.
{"material": "amorphous SiO₂/largely crystalline HfO₂ with an oxide layer of 50% Mg and 50% Ti", "family": "dipole layers between amorphous silica and largely crystalline hafnia", "design": {"dopant": "Mg", "codopant": "Ti", "share": 50}, "added_cations_1e14_per_cm2": {"Mg": 3.63, "Ti": 3.63}, "method": "Learned potentials made this structure. NEP89 quenched the two films, and PET-MAD relaxed them, and then, with every mass set to 25 u, melted the middle of the stack at 5000 K, held it at 3200 K for 4.5 ps, cooled it to 1400 K in 9 ps and then to 100 K, and relaxed it. r²SCAN at 500 eV (PAW, Γ point, dipole correction) then relaxed it for up to 12 steps, towards 0.12 eV/Å. Atoms tagged 0 stayed where the potentials put them, and those tagged 2 moved as one body. The undoped stacks' and crystalline oxides' values were calculated beforehand in the DFT code, with the same PAW files. A threshold shift is the vacuum step of a blank, which is the same stack with a layer of HfO₂, less this stack's.", "check_against_measurements": "This method missed its check: for six elements, differences between mean shifts were 0.32 V off, where 0.25 was allowed and predicting no change gives 0.44. That supports a large change's direction, and not its size. The other quantities are unchecked. Measured with Ti alone, in other stacks: about +0.25 V for 1 nm of its oxide (Maeng et al., Applied Physics Letters 96, 082905, 2010).", "limits": "There is no silicon channel, gate metal or fixed charge, and the layer was put at the interface by hand. The potentials have no explicit long-range electrostatics. PET-MAD's energies favour large dipoles more than r²SCAN's do, so it probably exaggerates differences between layers. The slab's free faces can set its gap. The melt's height is fixed by an assumed volume for each oxide, which the added thickness mostly repeats.", "note": "This is one small glass. Its step scatters from glass to glass by 0.6 to 1.2 V, depending on the layer, so only the mean of many is a prediction. A state's shares are as the DFT code divides it among the atoms, and another division would give other shares.", "zero_of_the_shifts": "The blank only adds HfO₂ to HfO₂, which should shift nothing, yet its vacuum step lies 0.26 ± 0.05 V from that of the stack with no layer, for an unknown cause. So the zero of these shifts is unsure by about that much, and those from the blank were mostly more negative than the measured ones. This layer's mean shift is negative from the blank and positive from the stack with no layer, so the calculation doesn't show which way it moves a threshold.", "threshold_shift_of_all_cells_V": {"mean": -0.203, "standard_error": 0.084, "cells": 128, "mean_from_the_stack_with_no_layer": 0.062}, "r2SCAN": {"vacuum_step_hafnia_less_silica_eV": -0.826, "slab_gap_eV": 2.529, "highest_filled_state_shares": {"O": 0.95, "Si": 0.0, "Hf": 0.05, "Ti": 0.0, "Mg": 0.0}, "lowest_empty_state_shares": {"O": 0.17, "Si": 0.01, "Hf": 0.01, "Ti": 0.8, "Mg": 0.0}, "threshold_shift_V": -0.513, "largest_force_left_eV_per_angstrom": 0.083, "dopants": {"Mg": {"effective_coordination_number": 4.19, "oxygen_bond_angstrom": 2.007, "share_of_its_oxygens_on_Si": 0.53, "share_of_its_oxygens_on_Hf": 0.47}, "Ti": {"effective_coordination_number": 4.2, "oxygen_bond_angstrom": 1.854, "share_of_its_oxygens_on_Si": 0.41, "share_of_its_oxygens_on_Hf": 0.65}}, "Si_O_Si_bridges": 41, "oxygens_on_one_Si": 14, "O_O_bonds": 0}, "structure_from_the_learned_potentials": {"cell_angstrom": [10.5, 10.5, 29.0], "elements": "O Si O O O O Si O O O Si O O O Si O O Si O Si O Si O O O Si O Si Si O Si Si O O O O Si O O O O O Si O O O O O Si Si Si Si O O O O O O O O Si O O Si Si Si O O Si O Si O Hf O O O Hf Hf Hf O O O Hf Hf O O O Hf Hf O O Hf O O O O Hf O O Hf Hf Hf O O O O O O Hf O Hf O O O O O Hf O Hf Hf O Hf O Hf O O O O O O Hf O Hf O O O O O Hf Hf O O O O O Ti Mg O O O O O Mg O Mg O O O Ti Mg Ti Ti O O", "tags": "10101111011001011011101010001011110111000010000100101010010000010110110022222221112212211212111112211222112221112121212121212121221122121211121111111111111111111111", "positions_angstrom": [[2.71, 1.465, 14.042], [9.276, 6.598, 9.042], [7.386, 0.845, 13.941], [2.996, 5.014, 5.325], [7.121, 1.257, 11.447], [9.304, 7.737, 13.857], [8.247, 0.548, 15.272], [9.053, 10.308, 10.263], [1.563, 6.036, 7.056], [8.711, 6.33, 10.515], [10.476, 0.054, 10.974], [9.256, 2.443, 7.61], [2.486, 1.594, 9.05], [7.131, 7.99, 12.577], [8.118, 1.306, 7.499], [6.602, 9.474, 10.363], [1.733, 3.713, 11.384], [5.619, 5.34, 8.596], [1.189, 9.982, 10.073], [2.632, 0.252, 9.996], [9.649, 10.183, 15.074], [3.418, 9.474, 7.579], [4.075, 3.644, 15.116], [8.483, 7.932, 8.524], [4.859, 7.706, 11.384], [4.455, 5.193, 6.028], [5.246, 6.572, 5.666], [1.819, 4.564, 6.393], [6.205, 3.499, 16.686], [4.248, 5.209, 7.686], [7.863, 7.032, 13.672], [0.414, 3.188, 10.49], [6.979, 3.904, 15.289], [0.225, 1.67, 10.942], [0.328, 7.123, 8.989], [2.95, 6.03, 11.235], [6.029, 8.754, 11.702], [9.596, 3.946, 11.111], [0.644, 3.569, 8.897], [4.739, 2.2, 7.742], [10.146, 8.079, 6.615], [4.772, 8.794, 7.004], [9.333, 5.44, 11.706], [6.522, 4.073, 8.077], [7.016, 1.912, 6.465], [3.622, 9.763, 9.182], [6.17, 6.789, 8.124], [3.13, 0.65, 11.465], [5.922, 2.996, 6.986], [5.887, 7.631, 6.751], [7.523, 0.316, 10.203], [8.675, 8.676, 7.098], [0.827, 7.628, 15.509], [8.685, 10.321, 7.147], [10.488, 9.898, 12.446], [0.257, 4.085, 6.29], [2.465, 3.141, 6.914], [5.012, 5.344, 12.768], [2.119, 8.528, 7.432], [7.323, 1.287, 8.913], [10.026, 3.853, 7.743], [3.101, 0.407, 6.846], [5.366, 3.873, 5.726], [4.58, 6.088, 11.44], [0.922, 7.451, 7.495], [6.265, 0.986, 12.784], [5.221, 2.184, 12.991], [9.201, 5.213, 8.143], [1.805, 5.265, 12.048], [5.305, 5.35, 10.167], [3.167, 1.871, 7.594], [7.318, 8.254, 6.261], [9.753, 2.481, 22.145], [8.398, 9.485, 23.606], [3.147, 5.981, 23.616], [8.397, 5.98, 23.607], [9.765, 5.98, 22.138], [7.096, 4.228, 23.245], [9.765, 9.482, 22.137], [1.696, 4.988, 16.364], [9.416, 5.337, 15.536], [2.857, 4.197, 18.442], [1.851, 7.73, 23.246], [7.102, 7.731, 23.237], [9.818, 7.658, 17.983], [8.339, 0.745, 21.655], [5.948, 2.483, 23.673], [0.54, 9.26, 18.34], [5.835, 6.769, 16.683], [3.089, 4.223, 21.664], [4.298, 6.215, 19.942], [1.843, 0.733, 23.253], [1.98, 9.527, 19.667], [4.502, 9.631, 19.96], [7.24, 9.363, 19.011], [5.479, 2.076, 16.608], [8.329, 7.703, 19.423], [0.695, 2.481, 23.675], [5.618, 4.228, 21.861], [3.542, 1.562, 15.819], [4.619, 4.307, 19.402], [4.513, 5.981, 22.143], [0.369, 4.228, 21.862], [5.957, 5.986, 23.665], [7.249, 10.416, 16.353], [9.294, 2.45, 20.004], [3.102, 7.733, 21.661], [5.617, 0.735, 21.861], [4.501, 2.482, 22.152], [9.636, 9.351, 20.012], [8.507, 0.608, 19.481], [5.325, 4.776, 17.266], [5.958, 9.48, 23.667], [3.891, 6.715, 15.573], [5.628, 7.733, 21.849], [5.442, 10.028, 12.634], [7.096, 0.734, 23.244], [6.562, 4.408, 19.579], [4.512, 9.483, 22.145], [3.056, 0.848, 19.595], [3.139, 2.484, 23.633], [0.206, 6.277, 16.734], [8.34, 4.222, 21.656], [8.453, 4.186, 19.474], [0.706, 5.984, 23.669], [2.07, 7.651, 17.875], [3.147, 9.484, 23.617], [4.33, 2.422, 20.051], [0.369, 0.735, 21.862], [3.088, 0.745, 21.666], [3.477, 8.009, 19.358], [10.072, 4.159, 17.755], [1.844, 4.228, 23.252], [8.39, 2.483, 23.624], [9.835, 0.387, 17.957], [0.38, 7.732, 21.852], [7.637, 3.508, 17.548], [8.353, 7.733, 21.651], [2.769, 8.576, 15.914], [5.879, 10.461, 17.853], [6.79, 1.33, 18.877], [0.705, 9.478, 23.668], [4.02, 10.088, 15.345], [4.766, 8.285, 17.575], [9.084, 1.99, 15.62], [3.041, 5.109, 15.17], [3.163, 2.365, 12.419], [0.353, 5.969, 12.004], [9.31, 5.931, 20.0], [2.053, 8.96, 13.967], [2.185, 5.004, 13.574], [8.265, 5.583, 12.927], [5.67, 3.912, 13.796], [3.886, 0.603, 17.799], [0.273, 0.93, 16.283], [1.524, 9.98, 16.708], [7.208, 6.741, 18.066], [6.935, 6.916, 15.005], [0.138, 8.936, 14.026], [3.373, 10.243, 13.303], [8.836, 3.77, 16.149], [1.407, 3.345, 17.96], [1.728, 2.265, 16.504], [1.495, 1.991, 19.157]]}, "structure_after_r2SCAN": {"cell_angstrom": [10.5, 10.5, 29.0], "elements": "O Si O O O O Si O O O Si O O O Si O O Si O Si O Si O O O Si O Si Si O Si Si O O O O Si O O O O O Si O O O O O Si Si Si Si O O O O O O O O Si O O Si Si Si O O Si O Si O Hf O O O Hf Hf Hf O O O Hf Hf O O O Hf Hf O O Hf O O O O Hf O O Hf Hf Hf O O O O O O Hf O Hf O O O O O Hf O Hf Hf O Hf O Hf O O O O O O Hf O Hf O O O O O Hf Hf O O O O O Ti Mg O O O O O Mg O Mg O O O Ti Mg Ti Ti O O", "tags": "10101111011001011011101010001011110111000010000100101010010000010110110022222221112212211212111112211222112221112121212121212121221122121211121111111111111111111111", "positions_angstrom": [[2.871, 1.645, 14.019], [9.276, 6.598, 9.042], [7.549, 0.986, 13.966], [2.996, 5.014, 5.325], [7.299, 1.321, 11.466], [9.435, 7.868, 13.883], [8.43, 0.725, 15.293], [9.158, 10.388, 10.202], [1.563, 6.036, 7.056], [8.721, 6.341, 10.515], [10.542, 0.129, 10.996], [9.256, 2.443, 7.61], [2.486, 1.594, 9.05], [7.272, 8.081, 12.562], [8.118, 1.306, 7.499], [6.695, 9.537, 10.37], [1.812, 3.829, 11.334], [5.619, 5.34, 8.596], [1.27, 10.01, 10.158], [2.695, 0.286, 10.023], [9.817, 10.341, 15.086], [3.418, 9.474, 7.579], [4.243, 3.842, 15.083], [8.483, 7.932, 8.524], [4.968, 7.798, 11.403], [4.455, 5.193, 6.028], [5.246, 6.572, 5.666], [1.819, 4.564, 6.393], [6.422, 3.706, 16.653], [4.248, 5.209, 7.686], [8.009, 7.157, 13.68], [0.473, 3.252, 10.51], [7.186, 4.09, 15.246], [0.315, 1.74, 10.98], [0.328, 7.123, 8.989], [3.017, 6.168, 11.212], [6.144, 8.841, 11.727], [9.666, 4.001, 11.161], [0.644, 3.569, 8.897], [4.739, 2.2, 7.742], [10.146, 8.079, 6.615], [4.772, 8.794, 7.004], [9.408, 5.512, 11.713], [6.522, 4.073, 8.077], [7.016, 1.912, 6.465], [3.622, 9.763, 9.182], [6.17, 6.789, 8.124], [3.27, 0.76, 11.44], [5.922, 2.996, 6.986], [5.887, 7.631, 6.751], [7.619, 0.365, 10.213], [8.675, 8.676, 7.098], [0.996, 7.793, 15.472], [8.685, 10.321, 7.147], [10.519, 10.012, 12.471], [0.257, 4.085, 6.29], [2.465, 3.141, 6.914], [5.061, 5.441, 12.764], [2.119, 8.528, 7.432], [7.323, 1.287, 8.913], [10.026, 3.853, 7.743], [3.101, 0.407, 6.846], [5.366, 3.873, 5.726], [4.644, 6.192, 11.434], [0.922, 7.451, 7.495], [6.436, 1.088, 12.806], [5.393, 2.295, 12.987], [9.201, 5.213, 8.143], [1.878, 5.377, 12.011], [5.327, 5.394, 10.168], [3.167, 1.871, 7.594], [7.318, 8.254, 6.261], [9.959, 2.719, 22.106], [8.604, 9.722, 23.566], [3.353, 6.218, 23.576], [8.604, 6.218, 23.568], [9.972, 6.217, 22.099], [7.302, 4.466, 23.205], [9.971, 9.72, 22.097], [1.907, 5.201, 16.318], [9.616, 5.562, 15.539], [3.098, 4.373, 18.365], [2.057, 7.968, 23.206], [7.309, 7.969, 23.197], [9.992, 7.91, 17.927], [8.545, 0.982, 21.616], [6.154, 2.721, 23.634], [0.726, 9.494, 18.308], [5.99, 6.963, 16.676], [3.295, 4.461, 21.625], [4.488, 6.443, 19.897], [2.049, 0.97, 23.213], [2.191, 9.763, 19.61], [4.711, 9.86, 19.905], [7.433, 9.595, 19.037], [5.688, 2.292, 16.555], [8.534, 7.936, 19.383], [0.901, 2.719, 23.636], [5.824, 4.466, 21.821], [3.745, 1.762, 15.785], [4.834, 4.532, 19.38], [4.719, 6.219, 22.104], [0.576, 4.466, 21.823], [6.164, 6.224, 23.626], [7.448, 10.594, 16.386], [9.496, 2.684, 19.963], [3.308, 7.971, 21.622], [5.823, 0.973, 21.821], [4.707, 2.72, 22.113], [9.848, 9.587, 19.972], [8.711, 0.851, 19.445], [5.538, 4.981, 17.226], [6.165, 9.717, 23.627], [4.06, 6.917, 15.516], [5.834, 7.97, 21.81], [5.603, 10.134, 12.654], [7.302, 0.972, 23.205], [6.774, 4.623, 19.528], [4.719, 9.72, 22.105], [3.261, 1.085, 19.558], [3.345, 2.722, 23.594], [0.422, 6.476, 16.757], [8.546, 4.46, 21.617], [8.67, 4.42, 19.436], [0.912, 6.222, 23.63], [2.227, 7.838, 17.849], [3.353, 9.722, 23.578], [4.536, 2.649, 20.015], [0.575, 0.973, 21.822], [3.294, 0.982, 21.627], [3.661, 8.234, 19.32], [10.292, 4.393, 17.734], [2.051, 4.466, 23.212], [8.596, 2.721, 23.585], [10.036, 0.623, 17.916], [0.586, 7.969, 21.813], [7.857, 3.738, 17.506], [8.559, 7.971, 21.612], [2.943, 8.765, 15.872], [6.071, 10.658, 17.882], [6.989, 1.562, 18.845], [0.911, 9.716, 23.629], [4.197, 10.271, 15.303], [4.917, 8.483, 17.552], [9.269, 2.17, 15.598], [3.212, 5.312, 15.09], [3.326, 2.497, 12.38], [0.423, 6.074, 11.943], [9.52, 6.17, 19.953], [2.198, 9.143, 13.943], [2.262, 5.118, 13.534], [8.383, 5.689, 12.961], [5.838, 4.05, 13.777], [4.08, 0.834, 17.76], [0.478, 1.135, 16.223], [1.712, 10.176, 16.654], [7.378, 6.992, 18.037], [7.07, 7.059, 14.997], [0.278, 9.07, 14.051], [3.521, 10.411, 13.298], [9.041, 3.982, 16.1], [1.62, 3.548, 17.917], [1.932, 2.465, 16.466], [1.693, 2.207, 19.123]]}, "run_times": ["melt and quench of 2 cells with the learned potential PET-MAD, 64 runs (164 atoms): 3,174 to 5,339 s each on 4 vCPUs (AMD EPYC, Intel Xeon).", "r²SCAN relaxation, 128 runs (164 atoms): 105 to 850 s each on 16 vCPUs (AMD EPYC, Intel Xeon).", "HSE06 single point, 4 runs (164 atoms): 424 to 1,184 s each on 16 vCPUs (AMD EPYC, Intel Xeon)."]}